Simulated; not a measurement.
{"formula": "Sr4Se3S", "space_group": "P4/mmm", "property": "point defect", "of": {"defect": "Br on Se's site", "site": ["Se", "1c", 0.5, 0.5, 0]}, "method": {"name": "HSE06 supercell at one k-point, with the atoms held where r²SCAN+rVV10 left them after a search in PBEsol, and corrected for its size", "program": "VASP 6.6.1, with our DFT code for the band gap and the permittivities, and pydefect 0.10.1 for the correction"}, "notes": ["Charges from +1 to −1 were calculated, in a supercell of 48 atoms whose images lie 9.8 Å apart. There, at one mean-value k-point, away from Γ, VASP relaxed eleven defect structures with PBEsol, and then, with r²SCAN+rVV10, the best at each charge that the defect held. A relaxation stops, often at its first step in the second functional, once it is predicted to gain under 4 meV more in the first or 8 meV in the second, and that gain is counted. One that runs out of steps may have up to 50 meV left. The size correction (after Kumagai and Oba) uses a static permittivity of 10.3 to 10.5 by axis. Of two sites it is on the one that is lowest at a charge of +1, by 0.12 eV in PBEsol. Its other charges were started only there, and on another site its levels may differ.", "Only the nearest neighbours are listed, so longer bonds may be left out.", "The remaining notes are on the crystal's structure and ground state.", "The gap in r²SCAN+rVV10 is typically 20 to 30% too narrow, by our tests."], "caution": "Some of these results are doubtful; see the notes after them.", "values": {"host_band_gap_eV": 3.1, "stable_charges": [1, 0], "transition_levels": [{"charges": "+1/0", "above_valence_band_eV": 3.05, "below_conduction_band_eV": 0.05, "kind": "shallow donor"}]}, "structure": {"cell": {"a": 4.377, "c": 12.371}, "sites": [["Sr", "1a", 0, 0, 0], ["Sr", "1b", 0, 0, 0.5], ["Sr", "2h", 0.5, 0.5, 0.2549], ["Se", "1c", 0.5, 0.5, 0], ["Se", "2g", 0, 0, 0.2516], ["S", "1d", 0.5, 0.5, 0.5]], "relaxed_in": "r²SCAN+rVV10", "starting_structure": "a calculated one from the Open Quantum Materials Database"}, "ground_state": {"method": "r²SCAN+rVV10", "program": "our DFT code", "energy_above_hull_meV_per_atom": 8, "magnetic_order": "none"}, "notes_on_the_results": {"notes": ["VASP then ran HSE06 on two of the defect's structures and on the perfect cell, with the atoms held. Those are the states that were stable in r²SCAN or might become so, and the hybrid hasn't tested any other charge. The valence-band top is the perfect cell's highest level, moved by r²SCAN's step from its k-point to the true top, and the gap of 3.1 eV is HSE06's by our DFT code.", "As the Fermi level rises through the gap, the defect's charge goes from +1 to 0. (+1/0) is shallow: no deeper state of its electron was found, and a hydrogen-like model with a calculated band mass of 0.39 free-electron masses binds it by roughly 0.049 eV. No negative state was found to be stable in the gap.", "Counting from the valence-band top, the study from r²SCAN+rVV10's energies, in the same gap, has (+1/0) shallow, about 0.049 eV from the conduction-band bottom by a hydrogen-like model.", "At a charge of +1, it has 6 Sr at 3.20 to 3.30 Å, where Se had 6 Sr at 3.09 to 3.15 Å.", "In HSE06 some of the charge is in a band at a charge of 0, so that state is left out.", "At a charge of −1 the extra electrons spread widely from each of the search's usual starting structures that settled in PBEsol, whose conduction band lies too low. So four distorted starting structures were relaxed again at a k-point where that band lies 0.36 eV higher. None gave a settled structure with those electrons localised in the gap. A DX centre isn't ruled out.", "These further numbers aren't settled. A state at a charge of 0 isn't counted, since some of the charge is in a band. If it is counted, then by HSE06's own states, at +1 and 0, (+1/0) lies 0.25 eV inside the conduction band. The energy of so spread an electron depends on the cell. At its one k-point, the perfect crystal's lowest empty level lies 0.54 eV above the conduction-band bottom, and the electron gains up to 0.09 eV by exchange with itself.", "A shallow level's depth isn't the hybrid's own, since the model takes its mass and permittivity from the study in r²SCAN. HSE06 often makes so wide a gap too narrow, by a few tenths of an eV or, in the widest, by over 2 eV, so levels may lie further from one edge or both than is given, and one just inside the true gap may be missed.", "Another form of this crystal is 4 meV per atom lower, so this one may be unstable to a distortion that this supercell can't hold."], "on_the_method": {"known_error": "Twenty donors' levels were 0.13 eV from measured ones on average, but the eight deeper than 0.1 eV were 0.3 off and the worst 1.2."}}, "run_times": {"this_property": ["Our DFT code, r²SCAN single point, 2 runs (8 atoms): 12 s (36 k-points) and 19 s (144 k-points) on 4 vCPUs (Intel Xeon).", "Our DFT code, r²SCAN single point with band energies, 3 runs (8 atoms): from 10 s (36 k-points, bands at 8 k-points) to 16 s (36 k-points, bands at 40 k-points) on 4 vCPUs (Intel Xeon), summing to 39 s.", "Our DFT code, HSE06 single point (8 atoms, 36 k-points): 24 s on 16 vCPUs (Intel Xeon).", "Our DFT code, r²SCAN DFPT Γ-point phonons, permittivity and Born charges with their ground state (8 atoms, 72 k-points, further k-points of its own for the field's response): 55 s on 16 vCPUs (Intel Xeon).", "pydefect, finite-size charge corrections, 11 runs: 2 to 3 s each on 4 vCPUs, summing to 23 s.", "Its runs, timed or not, include those on the perfect crystal, and the semilocal search for the defect's structures."]}}